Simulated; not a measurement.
{"material": "Zr₃Fe on 3C-SiC(001)", "family": "contacts to silicon carbide", "design": {"semiconductor": "3C-SiC", "face": "(001)", "contact": "Zr3Fe"}, "method": "Our DFT code. The contact is strained by up to 7% to fit the semiconductor's face, in up to eight orientations. For each, the learned potential PET-MAD searches where the two crystals end and how their outer atoms lie. Cells are ranked by its interface energy plus its energy for straining 1 nm of the contact. The lowest four, of those within 0.4 J/m² of the lowest, are relaxed in r²SCAN with PAW at 480 eV. Each alternates semiconductor and contact, with no vacuum and two interfaces, which are searched separately. Unless the face is polar, its barrier is the mean of the two. The electrostatic potential in the semiconductor's middle places the bulk's HSE06 band edges against r²SCAN's Fermi level, and the result is the mean over the cells. A cell's k-mesh is shifted to leave out the zone's centre and its other high-symmetry points, so that r²SCAN's narrow gap holds the Fermi level back less. VASP supplied the edges' small steps from the k-mesh to the true extrema, and the valence edge's rise by spin–orbit coupling.", "check_against_measurements": {"summary": "This method failed its comparison with measurements on such contacts. Against 8 published barriers of cleanly laid or reacted contacts on bare 6H-SiC, it was 0.39 eV off (root mean square), and 0.18 eV too high on average. Seven more, on oxygen-covered 3C-SiC, were 0.71 eV too low. Over all 15, the difference between two contacts was 0.51 eV off, which is worse than the 0.41 eV of predicting none, and had the right sign in only 12 of 23 pairs that differ by 0.2 eV or more. Most compounds, and interface energies, are unchecked. The calculated gaps are 0.11 to 0.14 eV under the measured ones in Hara's thesis (Kyoto University). So these values are this method's, and aren't known to be a real contact's.", "properties": {}}, "no_result": "1 of its 1 cells gave no result, as their electrons didn't reach self-consistency, their distances or energies were impossible, or their runs were lost.", "run_times": ["structure search with the learned potential PET-MAD, 2 runs (176 to 184 atoms): 652 to 888 s each on 16 vCPUs (AMD EPYC)."]}